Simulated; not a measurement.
{"formula": "Cu5ZnAl4", "space_group": "P4/mmm", "property": "electric field gradients and quadrupole couplings", "method": {"name": "r²SCAN", "program": "dft", "known_error": "In our tests on 74 crystals, 83 quadrupole couplings of various elements lay typically 10% from the measured ones, and within 25% four times in five, though small ones can be far off."}, "caution": "Some of these results are doubtful; see the notes after them.", "values": {"sites": null}, "structure": {"cell": {"a": 2.959, "c": 14.602}, "sites": [["Cu", "1a", 0, 0, 0], ["Cu", "2g", 0, 0, 0.2013], ["Cu", "2g", 0, 0, 0.4008], ["Zn", "1d", 0.5, 0.5, 0.5], ["Al", "2h", 0.5, 0.5, 0.1009], ["Al", "2h", 0.5, 0.5, 0.3032]], "relaxed_in": "r²SCAN", "starting_structure": "a calculated one from the Alexandria database"}, "ground_state": {"method": "r²SCAN", "program": "dft", "energy_above_hull_meV_per_atom": 42, "magnetic_order": "none"}, "notes_on_the_results": {"notes": ["The gradients are for atoms at rest. Vzz is the tensor's principal value of largest size, in 10²¹ V/m², and η its asymmetry. C_Q is the size of eQVzz/h, for ⁶³Cu, which has spin 3/2 and Q = −220 mb (Stone, IAEA, INDC(NDS)-0833, 2021). A site's number counts its element's sites in the structure's order. None is given as a value, since a gradient at Cu didn't settle.", "The gradient at Cu1 didn't settle, since its Vzz of about −0.23 changes by 0.11 on a coarser mesh of k-points.", "At Cu2, Vzz = −0.48 along c and η = 0, so ⁶³Cu has C_Q = 2.56 MHz and its NQR line at 1.28 MHz. A coarser mesh of k-points changes it by 9%.", "The gradient at Cu3 didn't settle, since its Vzz of about −0.22 changes by 0.06 on a coarser mesh of k-points.", "By Löwdin's projections, Cu2's d orbitals hold 9.71 electrons, and dxy + dx²−y² − (dxz + dyz)/2 − dz² is 0.00, with z along the axis of Vzz. These counts move charge from anions to cations, so they compare only between sites with like neighbours, and to about 0.03 electron. A positive imbalance makes Vzz more positive, but uneven p orbitals, which aren't counted, often outweigh it.", "Vzz at other sites: Zn +0.53, Al1 −0.11, Al2 −0.07.", "At another element's site that isn't called unsure, a coarser mesh of k-points may change the gradient by up to a quarter, or by 0.04 × 10²¹ V/m² where it is small."]}, "run_times": {"this_property": ["r²SCAN single point with electric field gradients (10 atoms, 3,136 k-points): 24 s on 16 vCPUs (AMD EPYC).", "r²SCAN single point with electric field gradients (10 atoms, 1,350 k-points): 34 s on 4 vCPUs (AMD EPYC).", "r²SCAN single point (10 atoms, 676 k-points): 22 s on 4 vCPUs (AMD EPYC).", "Together these used 10 vCPU-minutes."]}}